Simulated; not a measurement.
{"fragment": "CH3CHCH3", "formula": "C3H7", "face": "W(110)", "about": "Part of a network of reactions for the thermal atomic layer deposition of W on itself. The slab was cut from the crystal at rev-vdW-DF2's lattice (a = 3.172 Å), and is 6.7 Å thick, with its lowest 50% of atoms held. In rev-vdW-DF2's tests of this slab with Cl, CO and an adatom, a finer k-mesh than the energies' moved an energy of adsorption by up to 0.04 eV (2.1%), a wider cell (where the site was the same) by 0.010 eV (0.5%), and more held layers by 0.02 eV (0.8%), where the percentages are of those energies' mean size.", "method": "Plane-wave PAW DFT. rev-vdW-DF2 made the structures and vibrations, from starts that learned potentials proposed, and r²SCAN+rVV10, optB88-vdW and RPBE are single points on those structures. optB88-vdW is close kin to rev-vdW-DF2, so their agreement shows little, and RPBE has no dispersion, so it binds large fragments too weakly. A star marks what is adsorbed. Each fragment is alone in its cell on a clean face, where a film that grows is crowded and rough. Energies are electronic, with no zero-point energy unless they say so. The slab is W64, with its lowest 32 atoms held, in a cell of 1.14 nm² by 25 Å, with a dipole correction. Its k-mesh is 3×3 for structures and 3×3 for energies, which are extrapolated from a Gaussian smearing of 0.2 eV. Each energy had a search for lower electronic states. rev-vdW-DF2's also tested for a magnet, and the other methods have spin only where it found one. Free molecules and solids were relaxed in rev-vdW-DF2 too, in cells and meshes of their own, and each method has one cutoff for them and the slab. Atoms count as bonded within 1.22 times the sum of their covalent radii plus 0.1 Å, and hollows of different stacking aren't told apart. Wavenumbers are with the slab held still, so by the reduced mass the stretch of a bond to one of its atoms is too low, by up to about half where that atom is much the lighter.", "search": "The learned potential PET-MAD relaxed 112 starts, which were made by docking it at random sites. It then tried 64 changes to the lowest. Another learned potential relaxed 144 more starts. DFT relaxed 4 of the proposed structures.", "known_errors": ["Against 9 binding energies of H, O and small molecules on Ru, Rh and Ir, derived from measurements, the mean absolute error was 0.33 eV (29% of the mean size) in rev-vdW-DF2, 0.49 (43%) in r²SCAN+rVV10, 0.33 (29%) in optB88-vdW and 0.29 (25%) in RPBE. In rev-vdW-DF2, all of them were too strong. RPBE's error is mostly that of NH₃ and two alkanes, which it binds too weakly or not at all. In rev-vdW-DF2, 7 differences between them of over 0.2 eV (0.61 on average) were 25% off, and 100% had the right sign. So rev-vdW-DF2 missed our pass mark (0.2 eV and 25%, with differences under 50% off and 85% right in sign). Trends between faces are barely tested. No measured case had a halogen, a precursor or a large ligand, or was on Mo or a compound.", "A random 75 early fragments were searched again, about three times as hard and from another seed. In rev-vdW-DF2 that found a state over 0.1 eV lower (3% of a mean formation energy) in 6 of them, by at most 0.8 eV. The larger ones among them had had about 50 to 65 starts on PET-MAD, where later ones have 112."], "first_starts_that_became_something_else_on_PET-MAD": {"CH3CHCH2* + H*": 10}, "formation_energy_eV": {"reaction": "3 CH4(g) → CH3CHCH3* + 2.5 H2(g)", "rev-vdW-DF2": 1.24, "r²SCAN+rVV10": 1.29, "optB88-vdW": 1.27, "RPBE": 2.44, "range": "1.20 eV, 77% of their mean size (0.05 eV without RPBE)", "signs": "agree"}, "in_rev-vdW-DF2": {"bonded": "C to 2 W; H to 1 W", "bonds_to_the_slab_Å": {"C5–W(s)": [2.3, 2.5], "H6–W(s)": [2.02]}, "own_bonds_Å": {"C1–C5": 1.54, "C5–H6": 1.16, "C5–C7": 1.53}, "bader_charge_e": -0.46, "bader_charges_e": {"C1": 0.01, "C5": -0.34, "C7": 0.0}, "work_function_eV": {"clean": 5.02, "with_it": 4.47}, "d_band_centre_of_the_bonded_atoms_when_clean_eV": 0.0, "largest_move_of_a_slab_atom_Å": 0.09, "wavenumbers_cm-1": "61 110 128 189 238 252 296 352 444 832 856 931 988 1019 1087 1116 1306 1345 1374 1381 1406 1422 1465 2319 2627 2880 2894 2946 2974 3012", "poses_and_their_eV_above_it_on_the_structures_mesh": [["C to 2 W; H to 1 W", 0.0], ["C to 1 W (×2); H to 1 W (×3); C to 3 W", 0.04]], "structure_Å": "C1 0.00 0.00 2.99; H2 0.39 -0.19 4.01; H3 -1.10 0.09 3.06; H4 0.38 0.98 2.66; C5 0.41 -1.14 2.03; H6 1.57 -1.07 2.04; C7 0.13 -2.48 2.73; H8 0.74 -2.60 3.65; H9 -0.93 -2.57 3.00; H10 0.42 -3.40 2.14; W(s) -0.78 -0.88 0.08; W(s) 1.91 -0.92 0.05"}, "run_times": ["a search for a fragment's poses with the learned potential PET-MAD (74 atoms): 356 s on 16 vCPUs (AMD EPYC).", "relaxations with a learned potential, and not DFT (74 atoms): 22 s on one shared H100.", "rev-vdW-DF2 relaxation of a slab, 5 runs (64 to 74 atoms): 78 to 552 s each on 16 vCPUs (AMD EPYC, Intel Xeon).", "rev-vdW-DF2 single point on a slab, with a search for lower electronic states, 4 runs (64 to 74 atoms): 122 to 922 s each on 16 vCPUs (AMD EPYC, Intel Xeon).", "r²SCAN+rVV10 single point on a slab, with a search for lower electronic states, 2 runs (64 to 74 atoms): 151 to 180 s each on 16 vCPUs (AMD EPYC).", "optB88-vdW single point on a slab, with a search for lower electronic states, 2 runs (64 to 74 atoms): 45 to 54 s each on 16 vCPUs (AMD EPYC).", "RPBE single point on a slab, with a search for lower electronic states, 2 runs (64 to 74 atoms): 29 to 43 s each on 16 vCPUs (AMD EPYC).", "rev-vdW-DF2 force constants of an adsorbate by finite differences in the DFT code, 2 runs (74 atoms): 849 to 992 s each on 16 vCPUs (AMD EPYC)."]}